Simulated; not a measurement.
{"formula": "La5AgGa4", "space_group": "P4/mmm", "property": "relaxed structure and formation energy", "method": {"name": "r²SCAN", "program": "dft", "known_error": "On alloys and other crystals with few anions or none in our tests, it missed measured formation enthalpies by 0.05 eV per atom and volumes by 1.5% on average. Its competing phases and elements may have used any of our builds. Put on one zero, their energies agreed within 0.13 meV per atom in nine of ten, but about one magnetic run in fifty ended in another state."}, "notes": ["The hull is built from a list of measured and predicted phases of these elements, in the same method. Most of those were relaxed by a learned potential and then loosely by DFT, which in a few left the potential's cell as it was.", "In our tests the cohesive energies of 22 transition metals missed by 0.4 eV per atom on average, and a compound carries its elements' errors in proportion.", "The states at the Fermi level are averaged over about 0.1 eV.", "A label such as La1 counts that element's sites, in the structure's order.", "The formation energy is relative to double hcp La, fcc Ag and α-Ga.", "Our list of phases has no other structure of this formula, so none was compared."], "values": {"formation_energy_eV_per_atom": -0.553, "energy_above_hull_meV_per_atom": 52, "cohesive_energy_eV_per_atom": 3.94, "band_gap_eV": 0.0, "states_at_fermi_level_per_eV_per_atom": 0.57, "unenhanced_sommerfeld_coefficient_mJ_per_K2_per_mol_of_atoms": 1.35, "density_g_per_cm3": 6.65, "volume_Å3_per_atom": 27.0, "magnetic_order": "none", "dimensions_of_bonding": 3, "is_polar": false, "nearest_neighbours_Å": {"La–Ga": 3.21, "La–Ag": 3.34}, "neighbours": {"La1": "8 Ga at 3.26 Å and 6 La (4 at 3.75 and 2 at 3.80 Å)", "La2": "8 Ga (4 at 3.27 and 4 at 3.29 Å) and 6 La (4 at 3.75, 1 at 3.78 and 1 at 3.80 Å)", "La3": "4 Ga at 3.21 Å, 4 Ag at 3.34 Å and 5 La (4 at 3.75 and 1 at 3.78 Å)", "Ag": "8 La at 3.34 Å and 4 Ag at 3.75 Å", "Ga1": "8 La (4 at 3.26 and 4 at 3.27 Å)", "Ga2": "8 La (4 at 3.21 and 4 at 3.29 Å)"}, "shortest_distances_of_other_pairs_Å": {"Ga–Ga": 3.75, "Ag–Ga": 3.86}, "lowest_mixture_of_other_formulas": [{"formula": "LaGa", "space_group": "Cmcm", "share_of_atoms": 0.65, "formation_energy_eV_per_atom": -0.69, "structure_is_from": "the Materials Project"}, {"formula": "La5Ga3", "space_group": "P4/ncc", "share_of_atoms": 0.2, "formation_energy_eV_per_atom": -0.557, "structure_is_from": "the Materials Project"}, {"formula": "LaAg2", "space_group": "Imma", "share_of_atoms": 0.15, "formation_energy_eV_per_atom": -0.3, "structure_is_from": "the Materials Project"}], "energy_above_that_mixture_meV_per_atom": 52}, "structure": {"cell": {"a": 3.747, "c": 19.231}, "sites": [["La", "1a", 0, 0, 0], ["La", "2g", 0, 0, 0.1977], ["La", "2g", 0, 0, 0.394], ["Ag", "1d", 0.5, 0.5, 0.5], ["Ga", "2h", 0.5, 0.5, 0.0985], ["Ga", "2h", 0.5, 0.5, 0.2994]], "relaxed_in": "r²SCAN", "before_relaxation": {"source": "a calculated one from the Alexandria database", "space_group": "P4/mmm", "cell": {"a": 3.758, "c": 19.131}, "sites": [["La", "1a", 0, 0, 0], ["La", "2g", 0, 0, 0.1974], ["La", "2g", 0, 0, 0.393], ["Ag", "1d", 0.5, 0.5, 0.5], ["Ga", "2h", 0.5, 0.5, 0.0988], ["Ga", "2h", 0.5, 0.5, 0.2982]]}}, "notes_on_the_results": {"notes": ["DFT reaches this structure both by itself and after a learned potential has taken the relaxation's first steps. No distortion of lower symmetry was looked for, except any that an order of spins or orbitals brings, so the crystal may be unstable against one.", "The relaxed crystal is itself among the listed phases, one from Alexandria.", "No lower state came from starting with parallel or opposed spins."]}, "run_times": {"relaxation_and_ground_state": ["The learned potential PET-MAD, first guess at the structure, which DFT may not use (10 atoms): 15 s on 4 vCPUs (AMD EPYC).", "r²SCAN single point, 10 runs (10 atoms): from 11 s (162 k-points, light settings) to 31 s (128 k-points, spin-polarised, light settings) on 4 vCPUs (AMD EPYC), summing to 3.2 min.", "r²SCAN single point, 4 runs (20 atoms, spin-polarised, light settings): from 13 s (81 k-points) to 21 s (98 k-points) on 16 vCPUs (AMD EPYC), summing to 68 s.", "r²SCAN relaxation (10 atoms, 144 k-points, 8 steps): 18 s on 16 vCPUs (AMD EPYC).", "r²SCAN relaxation (10 atoms, 50 k-points, 4 steps): 14 s on 4 vCPUs (AMD EPYC).", "r²SCAN single point with band energies (10 atoms, 162 k-points, bands at 100 k-points): 12 s on 16 vCPUs (AMD EPYC).", "Together these used 41 vCPU-minutes."]}}